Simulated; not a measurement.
{"formula": "Ba2CuMgV2F14", "space_group": "C2/c", "property": "effective masses", "method": {"name": "r²SCAN+U without spin–orbit coupling or phonons, as the bare bands' conductivity masses, averaged over each edge's carriers at 300 K", "program": "The DFT code and BoltzTraP2 26.3.1"}, "notes": ["A carrier's mass is the harmonic mean over directions.", "The distance to the next band is the least at one k-point, among the states within 0.1 eV of the edge.", "A density-of-states mass is that of one band with both spins which would hold as many carriers.", "The moments are held in their order, which a real crystal may have lost at 300 K. Another order, even of nearly the same energy, can halve or double a heavy mass.", "Values are capped at 50 mₑ. A heavier mass is only rough, and the interpolation's noise can make it far too light.", "These masses can depend strongly on the U, and with the same U two codes differed by a quarter in one of our tests. Real carriers in such a crystal may hop as small polarons, which are left out.", "Coordinates of k are in the reciprocal axes of the conventional cell.", "The remaining notes are on the crystal's structure and ground state.", "r²SCAN+U can choose the wrong magnetic order, or give one to a crystal that really has none."], "caution": "Some of these results are doubtful; see the notes after them.", "values": {"electron_mass_mₑ": "over 50", "electron_masses_by_direction_mₑ": {"along c": "over 50", "along b": "over 50", "normal to the bc plane": "over 50"}, "electron_density_of_states_mass_mₑ": 24, "effective_density_of_conduction_states_at_300_K_per_cm3": 2.9e+21, "conduction_bottom_at": "zone-boundary point k = (1, 0, 0)", "distance_to_the_next_conduction_band_of_its_spin_eV": 0.0, "distance_to_the_conduction_bottom_of_the_other_spin_eV": 2.05, "hole_mass_mₑ": "over 50", "hole_masses_by_direction_mₑ": {"along [101]": 20, "at 2° from [10−1]": "over 50", "along b": "over 50"}, "hole_density_of_states_mass_mₑ": 17, "effective_density_of_valence_states_at_300_K_per_cm3": 1.8e+21, "valence_top_at": "zone-boundary point k = (1, 0, 0)", "distance_to_the_next_valence_band_of_its_spin_eV": 0.0, "distance_to_the_valence_top_of_the_other_spin_eV": 1.64}, "structure": {"cell": {"a": 13.941, "b": 5.202, "c": 14.52, "beta": 92.05}, "sites": [["Ba", "8f", 0.1844, 0.4289, 0.1223], ["Cu", "4a", 0, 0, 0], ["Mg", "4e", 0, 0.9441, 0.25], ["V", "8f", 0.1186, 0.486, 0.3733], ["F", "8f", 0.0044, 0.3835, 0.6633], ["F", "8f", 0.0491, 0.0663, 0.123], ["F", "8f", 0.0767, 0.3042, 0.4862], ["F", "8f", 0.1077, 0.198, 0.2897], ["F", "8f", 0.1391, 0.22, 0.9529], ["F", "8f", 0.1684, 0.2972, 0.7738], ["F", "8f", 0.2533, 0.1013, 0.5919]], "relaxed_in": "r²SCAN+U (U = 1 eV on V)", "starting_structure": "a calculated one from the Materials Project"}, "ground_state": {"method": "r²SCAN+U", "program": "dft", "energy_above_hull_meV_per_atom": 26, "magnetic_order": "ferrimagnetic", "kind_of_order_is_decided_in_this_method": false}, "notes_on_the_results": {"notes": ["Electrons, whose edge lies at the zone-boundary point k = (1, 0, 0): 520 mₑ along c, 810 along b and 1900 normal to the bc plane, with a harmonic mean of 810. Their density-of-states mass, that of one band with both spins which would hold as many carriers as all their valleys do, is 23.6 mₑ. Two bands of one spin meet at the edge, to within 5 meV. The other spin's edge lies about 2.05 eV higher.", "Holes, whose edge lies at the zone-boundary point k = (1, 0, 0): 19.8 mₑ along [101], 180 at 2° from [10−1] and 440 along b, with a harmonic mean of 51. Their density-of-states mass, that of one band with both spins which would hold as many carriers as all their valleys do, is 17.0 mₑ. At the edge's own wavevector, the next band of its spin lies 0.04 eV lower. Among the states within 0.1 eV of the edge, that vertical distance falls to zero. The other spin's edge lies about 1.64 eV lower.", "The gap of these bands, 1.00 eV, is well under HSE06's, 3.19, but HSE06 can overstate the gaps of such compounds, so either may be the nearer.", "The interpolation failed our checks on a uniform k-mesh of 108 points, so these masses are from one of 300, with any finer points near the band edges.", "A check of the slopes at some points suggests that the interpolation makes the holes about 10% too heavy.", "The remaining notes are on the crystal's structure and ground state.", "The magnetic order is undecided, since the lowest states are too close to rank with confidence.", "The crystal has moments on Cu, which has no U, and in our tests on such compounds the gap in r²SCAN+U was typically a third of HSE06's."], "on_the_method": {"known_error": "We have no test on magnets or on bands as narrow as its electrons' and holes', whose masses depend strongly on the functional and the U, and whose real carriers often hop as small polarons."}}, "run_times": {"this_property": ["r²SCAN+U single point with band energies, 13 runs (40 atoms, 80 k-points, spin-polarised): from 56 s (bands at 35 k-points) to 2.5 min (bands at 160 k-points) on 16 vCPUs (AMD EPYC), summing to 28 min.", "BoltzTraP2, band interpolation and Boltzmann transport, 2 runs (40 atoms, 10 bands): 4 s (102 irreducible k-points) and 4 s (514 irreducible k-points) on 4 vCPUs (AMD EPYC).", "Together these used 7.5 vCPU-hours."]}}